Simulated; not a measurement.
{"formula": "Ga3AlAs4", "space_group": "P-43m", "property": "a dopant's or impurity's charge states, levels and formation energy", "of": {"defect": "Li on Al's site"}, "series": ["Guests on Al's site in Ga3AlAs4 (P-43m)", "Li on Al's site in different crystals"], "results": {"r²SCAN": {"method": {"name": "r²SCAN supercell at one k-point, searched from several starting structures in PBEsol, corrected for its size, and set against HSE06's band edges", "program": "VASP 6.6.1 for the supercells and the alignment of the band edges, and our DFT code for the host's permittivities, gap in HSE06 and competing phases, with our own scripts for the search, the relaxations and the size correction", "known_error": "As it's run here, against 16 measured levels of s and p elements on a site (12 in Si or Ge), this method was 0.09 eV off on average, or 7% of the gap (34% at worst), where guessing mid-gap is 31% off. That passed our mark. It gave no value for 2 more. The tests of the method as it's run here weren't blind: the calculation, and our rules for which values count, were refined after results on those cases had been seen, though nothing was fitted to them. Localised holes have come out as much as 0.8 eV too deep, which for Zn in Ga₂O₃ was 108% of the measured depth. Formation energies were checked only for 8 interstitial 3d metals in Si, and were 0.43 eV (16%) from measured ones on average, and mostly too low.", "formation_energies": "They are VASP's, all lowered by 0.01 eV, which is our DFT code's difference from it on single points at a charge of −2, each with its own elements. That is because VASP's PAW files here are lighter."}, "values": {"host_band_gap_in_HSE06_eV": 1.67, "stable_charges": [-1, -2], "further_charges_may_be_stable": true, "transition_levels": [{"charges": "-1/-2", "above_valence_band_eV": null, "below_conduction_band_eV": null}], "formation_energy_with_fermi_level_at_valence_band_top_eV": {"-1": null, "-2": 2.75}, "formation_energy_with_fermi_level_in_mid_gap_eV": 1.08, "growth_for_these_energies": {"favours_the_defect": "most", "chemical_potentials_from_elements_at_0_K_eV": {"Li": -1.24, "Al": -1.24}, "in_equilibrium_with": ["solid LiAs₇ (structure by analogy)", "solid AlAs from the Materials Project", "solid Li₃AlAs₂ (structure from our own calculations)"]}, "unpaired_electrons": {"-1": 1, "-2": 0}}, "bader_charges": {"method": "Bader's partition of r²SCAN's density in our DFT code, on VASP's structures and spins, in units of e. They are usually much smaller than formal charges.", "by_the_cell's_charge": {"−2": {"guest": 0.84, "atom_that_it_replaces": 2.1, "nearest_neighbours": [{"element": "As", "count": 4, "mean_charge": -0.89, "in_the_perfect_crystal": -1.1}]}}}, "second_code": {"method": "Our DFT code repeated the stable states in r²SCAN as single points on VASP's structures and spins, with its own PAW files and its own energies of the elements. It then searched each for a lower electronic state, with the spin free and the atoms held. The structures, the band edges, any change in a larger supercell and any hydrogen-like estimate are taken from the first calculation, so those aren't checked. For a localised carrier only the closed shell at its structure was repeated, since its energy is taken from that.", "formation_energy_from_the_elements_in_mid_gap": {"VASP_eV": 1.09, "dft_eV": 1.08, "difference_as_percent": -1.3}, "search_by_charge": {"−2": "It found no state more than 0.05 eV lower."}}}, "HSE06": {"method": {"name": "HSE06 supercell at one k-point, with the atoms relaxed from where r²SCAN left them after a search in PBEsol, and corrected for its size", "program": "Our DFT code, after the semilocal runs in VASP 6.6.1, with our own scripts for the search, the relaxations and the size correction", "known_error": "As it's run here, against 18 measured levels of s and p elements on a site (13 in Si or Ge), this method was 0.08 eV off on average, or 9% of the gap (36% at worst), and mostly too high, where guessing mid-gap is 32% off. That passed our mark. The tests of the method as it's run here weren't blind: the calculation, and our rules for which values count, were refined after results on those cases had been seen, though nothing was fitted to them. It usually binds a localised hole less deeply than the study in r²SCAN does."}, "values": {"host_band_gap_eV": 1.67, "stable_charges": [0, -1, -2], "further_charges_may_be_stable": true, "transition_levels": [{"charges": "0/-1", "above_valence_band_eV": null, "below_conduction_band_eV": null}, {"charges": "-1/-2", "above_valence_band_eV": 0.27, "below_conduction_band_eV": 1.41}], "capture_of_a_carrier": {"charge_before": -1, "captures": "electron", "zero_phonon_line_eV": 1.41, "relaxation_energy_eV": 0.39, "mean_phonon_energy_meV": 26, "huang_rhys_factor": 15.1, "classical_barrier_to_nonradiative_capture_eV": 0.67, "emission_peak_if_radiative_eV": 1.02, "emission_width_at_300_K_eV": 0.35}}}, "DD-RSH-CAM": {"method": {"name": "DD-RSH-CAM supercell at one k-point, with the atoms relaxed from where r²SCAN left them after a search in PBEsol, and corrected for its size", "program": "Our DFT code, after the semilocal runs in VASP 6.6.1, with our own scripts for the search, the relaxations and the size correction", "known_error": "As it's run here, against 16 measured levels of s and p elements on a site (13 in Si or Ge), this method was 0.10 eV off on average, or 10% of the gap (42% at worst), and mostly too high, where guessing mid-gap is 31% off. That passed our mark. It gave no value for 2 more. The tests of the method as it's run here weren't blind: the calculation, and our rules for which values count, were refined after results on those cases had been seen, though nothing was fitted to them. Localised holes have come out over 1 eV too deep, which for Li in MgO is over 150% of the measured depth."}, "values": {"host_band_gap_eV": 1.89, "stable_charges": [0, -1, -2], "further_charges_may_be_stable": true, "transition_levels": [{"charges": "0/-1", "above_valence_band_eV": null, "below_conduction_band_eV": null}, {"charges": "-1/-2", "above_valence_band_eV": 0.31, "below_conduction_band_eV": 1.58}]}}}, "formation_energy_from_the_elements_in_mid_gap": {"about": "The guest comes from its element at 0 K, and any atom that it replaces returns to its own, so no compound limits their chemical potentials. The Fermi level is in the middle of HSE06's gap, and each method has its own lowest charge there. The elements have r²SCAN's structures and magnetic orders in each method, but for weak moments and moves worth under 0.05 eV, and any change that r²SCAN found in a larger supercell is added in each. Unless it's noted otherwise, the r²SCAN and rev-vdW-DF2 values are VASP's, shifted by our DFT code's difference from it on single points in r²SCAN. The HSE06 value comes from the same code and supercells as its levels, with no dispersion forces. The rev-vdW-DF2 value comes from single points in VASP on r²SCAN's structures and spins, at each charge within 0.5 eV of the lowest in r²SCAN. HSE06's and rev-vdW-DF2's formation energies haven't been checked against measurements.", "r²SCAN": {"program": "VASP, shifted towards our DFT code", "charge": -2, "energy_eV": 1.08}, "HSE06": {"program": "our DFT code", "charge": -2, "energy_eV": 1.26, "by_charge_with_fermi_level_at_valence_band_top_eV": {"−1": 2.66, "−2": 2.93}}, "rev-vdW-DF2": {"program": "VASP, shifted towards our DFT code", "charge": -2, "energy_eV": 0.91}, "agreement": {"on_the_sign": "they agree", "spread_eV": 0.35, "spread_as_percent_of_the_mean_size": 32}}, "explaining_quantities": {"about": "These are for the first supercell, and the charges that came out stable, except those whose energy is only an estimate. Each functional relaxes from the last one's structure, and stops once it's predicted to gain under 8 meV more (16 in r²SCAN, after its first step), so distances may be a few hundredths of an Å off its own minimum, or still the last one's. One k-point can split bonds that should be equal, by as much as 6% for a soft centre in a narrow gap, and so a splitting of that size doesn't show a real distortion. A guest's move off its site may be false too. Orbitals are Kohn–Sham ones at the supercell's one k-point, which misses the band edges, and count from that functional's own valence-band top with no correction for the cell's charge, so they aren't transition levels. The nearest atoms needn't all be bonded.", "host_band_edges_on_r²SCAN's_structure_with_the_mean_potentials_aligned": {"r²SCAN": {"valence_band_top_eV": 0.0, "conduction_band_bottom_eV": 1.28}, "HSE06": {"valence_band_top_eV": -0.18, "conduction_band_bottom_eV": 1.49}}, "host_static_permittivity_in_r²SCAN_principal_values": [12.6, 12.6, 12.6], "r²SCAN": {"moments_and_shares": "within VASP's atomic spheres", "nearest_atoms_of_the_replaced_atom_Å": {"As": [2.45, 2.45, 2.45, 2.45]}, "by_charge": {"-1": {"is_settled": false, "nearest_atoms_Å": {"As": [2.42, 2.43, 2.43, 2.64]}, "guest_off_its_site_Å": 0.05, "largest_move_of_a_host_atom_Å": 0.24, "percent_of_the_trapped_carrier_on_the_guest": 4}, "-2": {"nearest_atoms_Å": {"As": [2.41, 2.42, 2.42, 2.42]}, "guest_off_its_site_Å": 0.01, "largest_move_of_a_host_atom_Å": 0.09, "the_cell's_moment_μB": 0, "highest_filled_orbital": {"eV": -0.24, "percent_on_the_guest": 3}, "lowest_empty_orbital": {"eV": 2.05, "percent_on_the_guest": 0}}}}, "HSE06": {"moments_and_shares": "Hirshfeld's and Voronoi's, in our DFT code", "nearest_atoms_of_the_replaced_atom_Å": {"As": [2.45, 2.45, 2.45, 2.45]}, "by_charge": {"-1": {"nearest_atoms_Å": {"As": [2.41, 2.42, 2.43, 2.65]}, "guest_off_its_site_Å": 0.05, "largest_move_of_a_host_atom_Å": 0.24, "the_cell's_moment_μB": 1, "moment_on_the_guest_μB": 0.04, "highest_filled_orbital": {"eV": -0.37, "percent_on_the_guest": 6}, "lowest_empty_orbital": {"eV": 0.37, "percent_on_the_guest": 9}}, "-2": {"no_atom_moved_in_this_functional": true, "nearest_atoms_Å": {"As": [2.41, 2.42, 2.42, 2.42]}, "guest_off_its_site_Å": 0.01, "largest_move_of_a_host_atom_Å": 0.09, "the_cell's_moment_μB": 0, "highest_filled_orbital": {"eV": -0.3, "percent_on_the_guest": 6}, "lowest_empty_orbital": {"eV": 2.38, "percent_on_the_guest": 1}}}}, "DD-RSH-CAM": {"moments_and_shares": "Hirshfeld's and Voronoi's, in our DFT code", "nearest_atoms_of_the_replaced_atom_Å": {"As": [2.45, 2.45, 2.45, 2.45]}, "by_charge": {"-1": {"nearest_atoms_Å": {"As": [2.4, 2.41, 2.41, 2.59]}, "guest_off_its_site_Å": 0.02, "largest_move_of_a_host_atom_Å": 0.15, "the_cell's_moment_μB": 1, "moment_on_the_guest_μB": 0.04, "highest_filled_orbital": {"percent_on_the_guest": 7}, "lowest_empty_orbital": {"eV": 0.37, "percent_on_the_guest": 8}}, "-2": {"nearest_atoms_Å": {"As": [2.4, 2.4, 2.41, 2.41]}, "guest_off_its_site_Å": 0.01, "largest_move_of_a_host_atom_Å": 0.09, "the_cell's_moment_μB": 0, "highest_filled_orbital": {"eV": -0.29, "percent_on_the_guest": 6}, "lowest_empty_orbital": {"eV": 2.42, "percent_on_the_guest": 1}}}}}, "structure": {"host": {"relaxed_in": "r²SCAN", "relaxed_by": "our DFT code", "cell": {"a": 5.671}, "sites": [["Ga", "3c", 0, 0.5, 0.5], ["Al", "1a", 0, 0, 0], ["As", "4e", 0.2498, 0.2498, 0.2498]], "starting_structure": "an ordered model of a disordered alloy, made by putting other elements into a structure from the Materials Project or the Crystallography Open Database and relaxing it with the learned potential PET-OMat"}, "defect_in_r²SCAN": {"supercell_vectors_Å": [[-5.671, -5.671, 5.671], [-5.671, 5.671, 5.671], [-5.671, 0.0, -11.342]], "the_16_nearest_atoms_from_the_guest_by_charge_Å": {"-1, not settled": [["As", -1.41, -1.37, 1.41], ["As", -1.4, 1.42, -1.39], ["As", 1.4, 1.41, 1.4], ["As", 1.53, -1.52, -1.53], ["Ga", -0.09, -2.78, 2.86], ["Ga", -2.86, -2.78, 0.09], ["Ga", -2.85, 0.1, -2.8], ["Ga", -2.82, 2.84, -0.04], ["Ga", 0.04, 2.84, 2.82], ["Ga", -0.07, 2.87, -2.79], ["Ga", 2.81, 0.1, 2.86], ["Ga", 2.81, 2.87, 0.08], ["Ga", -2.84, -0.04, 2.84], ["Ga", -0.06, -2.84, -2.85], ["Ga", 2.85, -2.84, 0.04], ["Ga", 2.86, 0.05, -2.85]], "-2": [["As", -1.38, -1.42, 1.38], ["As", 1.4, 1.39, 1.39], ["As", 1.38, -1.41, -1.39], ["As", -1.39, 1.39, -1.41], ["Ga", -2.81, -0.08, 2.8], ["Ga", -2.81, 2.81, -0.06], ["Ga", 0.05, 2.81, 2.81], ["Ga", 2.81, 2.81, 0.04], ["Ga", 2.81, 0.05, 2.81], ["Ga", 2.81, -0.08, -2.81], ["Ga", -0.04, 2.81, -2.82], ["Ga", -2.81, 0.05, -2.83], ["Ga", 2.82, -2.84, -0.07], ["Ga", -2.81, -2.84, 0.06], ["Ga", -0.07, -2.84, 2.82], ["Ga", 0.07, -2.84, -2.83]]}}}, "notes": {"on all the methods": ["Charges from 0 to −2 were calculated, in a supercell of 48 atoms whose images lie 9.8 Å apart. There, at one mean-value k-point, away from Γ, VASP relaxed 29 defect structures with PBEsol, and then, with r²SCAN, the best at each charge that the defect held. A relaxation stops, often at its first step in the second functional, once it is predicted to gain under 4 meV more in the first or 8 meV in the second (16 after its first step), and that gain is counted. One that runs out of steps may have up to 50 meV left. The size correction (after Kumagai and Oba) uses a static permittivity of 12.6. Of the structures in PBEsol, 20 began from random distortions, at charges of 0, −1 and −2. Where PBEsol left other forms near the best there, the lowest few were relaxed in r²SCAN too. That stage found no clearly lower state that is counted.", "Only the nearest neighbours are listed, so longer bonds may be left out.", "Every value leaves out spin–orbit coupling, which in r²SCAN narrows the host's gap by 0.10 eV (8%).", "The host was relaxed with its symmetry kept. On a coarser k-mesh that both codes took, VASP's gap with the supercell's PAW files differs from our DFT code's in HSE06 by −0.017 eV (−1.0%), and in DD-RSH-CAM by −0.084 eV (−4.5%). The conduction-band bottom is set by our DFT code's gap, so depths below it from VASP's cells would change by as much against VASP's own.", "DD-RSH-CAM's share of exact exchange comes from the electronic permittivity in r²SCAN, and wasn't made self-consistent. Fitted to the screening in the random-phase approximation on r²SCAN's bands, its inverse range is 1.20 Å⁻¹.", "The search can still miss a lower structure. In 91 settled defects of a random sample, twelve further random starting structures at each charge that they held lowered the least energy at some Fermi level by over 0.1 eV in 11, in r²SCAN's first supercell. The median of those falls was 0.4 eV (17% of the gap), and the largest 1.9 eV. Counting unstable charges too, 27 of 424 states fell by over 0.1 eV. This record's values include no such further random structures.", "These energies are the first supercell's alone, at one k-point. ", "To scale any error here, 0.1 eV is 6% of this crystal's gap in HSE06. The tests and other runs of ours that the methods' notes cite mostly used earlier builds of the programs."], "on r²SCAN": ["Aligned by the mean electrostatic potential, HSE06's valence-band top lies 0.18 eV below r²SCAN's, and its conduction-band bottom 0.21 eV above r²SCAN's, whose gap is 1.28 eV with the supercell's settings. Unless it is said below, a deep level stays put while those edges move, so its depth changes by that edge's shift.", "With r²SCAN, VASP also ran the states that are stable or nearly so in a larger supercell, of 96 atoms whose images lie 13.9 Å apart, but at a charge of −1, a carrier that was held in the first cell didn't stay localised there by our test, which can be too strict. So they all keep the first cell's energies, of which that state's is less sure than usual. In the larger cell the trapped hole spread out. So it isn't settled that the hole traps itself, and its trapped structure may come from the first cell's small size.", "It isn't known whether the defect can turn positive.", "At a charge of −2, it has 4 As at 2.42 Å, where Al had 4 As at 2.45 Å. At a charge of −1 the defect has the localised hole. 45% of its orbital is on one As, with 6% on another As nearby. The first As's 3 bonds to Ga, of 2.42 Å, lengthen by 0.03 Å, and its bond to Li, of 2.42 Å, lengthens by 0.23 Å. The As moves 0.26 Å relative to those neighbours.", "These energies put the crystal 3 meV per atom above its competing phases of other formulas, which is within the functional's error, so it is taken as level with them, which narrows the chemical potentials' range or fixes them.", "The following capture's numbers are only for information, and aren't settled, since the energy of one of its two charges isn't. At a charge of −1 the defect can capture an electron from the conduction-band bottom, which frees 1.28 eV. The atoms then move, by 3.1 amu^½ Å in mass-weighted distance, and give 0.33 eV to phonons, so the emission peaks at 0.95 eV. Of that relaxation, 0.05 eV is the correction for the cell's size, mostly for the ions' polarisation beyond it. The motion and its forces are only those within the cell. By the forces that set off that motion, the phonons' mean energy is 27 meV, and so the Huang–Rhys factor is 12. That makes the band 0.22 eV wide at half its height in the cold, and 0.32 eV at 300 K. The two states' parabolas cross 0.69 eV up, which is the classical barrier to capture without light. Any error in HSE06's gap passes into these energies.", "These further numbers aren't settled. A state at a charge of 0 isn't counted, since this method can't put a further, loosely held hole on the same footing as the trapped first one. If it is counted, then by r²SCAN's own states, at 0, −1 and −2, without the trapped one, (0/−1) lies 0.12 eV inside the valence band. A carrier in a wide orbital is counted from its band edge there, and moves with it from r²SCAN to HSE06. The energy of so spread a hole depends on the cell. At its one k-point, the perfect crystal's highest filled level lies 0.63 eV below the valence-band top.", "At a charge of −1 the hole was trapped only in the first supercell, so it may be shallow, and that charge's energy and levels aren't settled. Whether a charge more positive than −1 is stable isn't known, since that turns on an energy that this method can't give.", "These numbers aren't settled, and are only for information. With the Fermi level at the valence-band top, the formation energy came out at 2.31 eV or less at a charge of 0 and 2.35 eV at −1. A bound isn't a run's energy, but that of the next charge with a weakly bound carrier added. A localised carrier's energy is from an orbital of the distorted cell without it, and moves with its band edge from r²SCAN to HSE06. Counted from the valence-band top, the runs put the level (−1/−2) at 0.39 eV.", "With the Fermi level less than 0.30 eV below the conduction-band bottom its energy is below zero, so it would form until it had pushed the Fermi level back.", "The chemical potentials rest on energies at 0 K in r²SCAN, by our DFT code, of the elements, the host and any competing phases, each relaxed within its symmetry and searched for lower magnetic states in small cells. Those phases were picked from lists of known and predicted crystals by earlier calculations and learned potentials' estimates, so one may have been missed. Unmeasured cells that seem to be only the host with a little of the guest weren't counted.", "The potentials depend on a compound of which our lists have no measured structure. If it isn't really so stable, the defect would usually cost less."], "on HSE06": ["Our DFT code then relaxed the perfect cell and four of the defect's structures in HSE06, on the same lattice. The perfect cell's atoms hardly moved. The valence-band top and the gap of 1.67 eV are HSE06's by our DFT code for the crystal's own cell, whose atoms were relaxed likewise, but on a k-mesh and with its symmetry kept. That hardly changed the gap.", "At each structure's end our DFT code searched for a lower electronic state, with the net spin free. The atoms were held in that search, so it can miss a state that is lower only once they have moved. For the states that count it found none more than 0.03 eV lower.", "With r²SCAN, VASP also ran the states that are stable or nearly so in a larger supercell, of 96 atoms whose images lie 13.9 Å apart, but at a charge of −1, a carrier that was held in the first cell didn't stay localised there by our test, which can be too strict. So they all keep the first cell's energies, of which that state's is less sure than usual.", "As the Fermi level rises through the gap, the defect's charge goes from 0 to −1, then −2. (0/−1) isn't settled: at a charge of 0, a further hole may well be held like the one before it, but this method can't show by how much. (−1/−2) lies 0.27 eV above the valence-band top and 1.41 eV below the conduction-band bottom. It isn't known whether the defect can turn positive.", "Counting from the valence-band top, the study from r²SCAN's energies, in the same gap, has (0/−1) not settled; (−1/−2) at 0.39 eV. That study's energy at a charge of −1 isn't plain r²SCAN's, whose self-interaction tends to spread a carrier. The trapped hole's energy is taken from its orbital, as calculated in the same structure without that carrier. Not all of that study's levels are settled.", "At a charge of −2, it has 4 As at 2.42 Å, where Al had 4 As at 2.45 Å. At a charge of −1, with one unpaired electron and 52% of the atoms' spin on one As, it has 4 As at 2.41 to 2.65 Å, where Al had 4 As at 2.45 Å.", "The defect's own relaxation in HSE06 gained 0.01 eV at −1 and 0.00 eV at −2. With self-interaction taken out, the study in r²SCAN traps a hole 0.39 eV from the valence-band top, at a charge of −1. Methods can differ by half an eV or more on such a carrier, even on one structure.", "At a charge of −1 the defect can capture an electron from the conduction-band bottom, which frees 1.41 eV. The atoms then move, by 3.3 amu^½ Å in mass-weighted distance, and give 0.39 eV to phonons, so the emission peaks at 1.02 eV. Of that relaxation, 0.06 eV is the correction for the cell's size, mostly for the ions' polarisation beyond it. The motion and its forces are only those within the cell. By the forces that set off that motion, the phonons' mean energy is 26 meV, and so the Huang–Rhys factor is 15. That makes the band 0.24 eV wide at half its height in the cold, and 0.35 eV at 300 K. The two states' parabolas cross 0.67 eV up, which is the classical barrier to capture without light. Any error in HSE06's gap passes into these energies. Stiff modes rule the phonons' mean energy, so the Huang–Rhys factor is a lower bound. This hybrid's light, as it's calculated here, wasn't checked against measurement. In r²SCAN a carrier at a charge of −1 didn't stay localised in the larger supercell. The hybrid wasn't run there, so the first cell's small size may be what holds its own, and this capture's numbers are less sure. This capture's relaxation rests on one k-point in the first supercell, and has no usable check on more. ", "These further numbers aren't settled. A state at a charge of 0 isn't counted, since a carrier is held only weakly or loosely, and a distortion that wasn't calculated might trap it. If it is counted, then by HSE06's own states, at 0, −1 and −2, (0/−1) lies 0.01 eV above the valence-band top.", "The search can miss holes that are trapped on separate anions, and the hybrid was given a further start for them only where its notes say so, on one choice of atoms. So a state with several holes may lie lower than any here, by some tenths of an eV or more, which would move or add levels on the valence band's side."], "on DD-RSH-CAM": ["Our DFT code then relaxed the perfect cell and four of the defect's structures in DD-RSH-CAM, on the same lattice. The perfect cell's atoms moved by up to 0.01 Å, which gained 0.01 eV, and the defect's structures were given the same moves beforehand. The valence-band top and the gap of 1.89 eV are DD-RSH-CAM's by our DFT code for the crystal's own cell, whose atoms were relaxed likewise, but on a k-mesh and with its symmetry kept. That widened the gap by 0.01 eV. DD-RSH-CAM's share of exact exchange falls from 100% at short range to 9% at long range, which is the inverse of the crystal's electronic permittivity, and is half way between at 0.4 Å.", "At each structure's end our DFT code searched for a lower electronic state, with the net spin free. The atoms were held in that search, so it can miss a state that is lower only once they have moved. For the states that count it found none more than 0.03 eV lower.", "With r²SCAN, VASP also ran the states that are stable or nearly so in a larger supercell, of 96 atoms whose images lie 13.9 Å apart, but at a charge of −1, a carrier that was held in the first cell didn't stay localised there by our test, which can be too strict. So they all keep the first cell's energies, of which that state's is less sure than usual.", "It isn't known whether the defect can turn positive.", "Counting from the valence-band top, the study from r²SCAN's energies, in HSE06's gap of 1.7 eV, has (0/−1) not settled; (−1/−2) at 0.39 eV. That puts (−1/−2) 1.28 eV below HSE06's conduction-band bottom. That study's energy at a charge of −1 isn't plain r²SCAN's, whose self-interaction tends to spread a carrier. The trapped hole's energy is taken from its orbital, as calculated in the same structure without that carrier. Not all of that study's levels are settled.", "At a charge of −2, it has 4 As at 2.41 Å, where Al had 4 As at 2.45 Å. At a charge of −1, with one unpaired electron and 45% of the atoms' spin on one As, it has 4 As at 2.40 to 2.59 Å, where Al had 4 As at 2.45 Å.", "The defect's own relaxation in DD-RSH-CAM gained 0.01 eV at −1 and 0.00 eV at −2. With self-interaction taken out, the study in r²SCAN traps a hole 0.39 eV from the valence-band top, at a charge of −1. Methods can differ by half an eV or more on such a carrier, even on one structure.", "By the forces that set off that motion, the phonons' mean energy is 29 meV, and so the Huang–Rhys factor is 7.3. That makes the band 0.18 eV wide at half its height in the cold, and 0.26 eV at 300 K. The two states' parabolas cross 2.2 eV up, which is the classical barrier to capture without light. Any error in DD-RSH-CAM's gap passes into these energies. Stiff modes rule the phonons' mean energy, so the Huang–Rhys factor is a lower bound. This hybrid's light, as it's calculated here, wasn't checked against measurement. In r²SCAN a carrier at a charge of −1 didn't stay localised in the larger supercell. The hybrid wasn't run there, so the first cell's small size may be what holds its own, and this capture's numbers are less sure. This capture's relaxation rests on one k-point in the first supercell, and has no usable check on more. ", "These further numbers aren't settled. A state at a charge of 0 isn't counted, since a carrier is held only weakly or loosely, and a distortion that wasn't calculated might trap it. If it is counted, then by DD-RSH-CAM's own states, at 0, −1 and −2, (0/−1) lies 0.07 eV above the valence-band top. The energy of so spread a hole depends on the cell. At its one k-point, the perfect crystal's highest filled level lies 0.65 eV below the valence-band top, and the hole gains up to 0.17 eV by exchange with itself.", "The search can miss holes that are trapped on separate anions, and the hybrid was given a further start for them only where its notes say so, on one choice of atoms. So a state with several holes may lie lower than any here, by some tenths of an eV or more, which would move or add levels on the valence band's side."]}, "run_times": ["HSE06 single point, with a search for lower states, in our DFT code, 2 runs (48 atoms): 56 to 113 s each on 8 vCPUs (AMD EPYC).", "HSE06 relaxation, with a search for lower states, in our DFT code, 5 runs (48 atoms): 70 to 916 s each on 8 vCPUs (AMD EPYC, Intel Xeon).", "HSE06 band edges of the host in our DFT code (8 atoms): 5 s on 16 vCPUs (AMD EPYC).", "HSE06 relaxation of the host's own cell in our DFT code (8 atoms): 14 s on 8 vCPUs (AMD EPYC).", "HSE06 band edges of the host in our DFT code (8 atoms): 12 s on 8 vCPUs (AMD EPYC).", "DD-RSH-CAM single point, with a search for lower states, in our DFT code, 2 runs (48 atoms): 70 to 141 s each on 8 vCPUs (AMD EPYC).", "DD-RSH-CAM relaxation, with a search for lower states, in our DFT code, 5 runs (48 atoms): 105 to 511 s each on 8 vCPUs (AMD EPYC, Intel Xeon).", "DD-RSH-CAM band edges of the host in our DFT code (8 atoms): 8 s on 16 vCPUs (AMD EPYC).", "DD-RSH-CAM relaxation of the host's own cell in our DFT code (8 atoms): 29 s on 8 vCPUs (Intel Xeon).", "DD-RSH-CAM band edges of the host in our DFT code (8 atoms): 76 s on 8 vCPUs (Intel Xeon).", "HSE06 single point of a reference in our DFT code, 2 runs (1 atoms): 7 to 11 s each on 8 vCPUs (AMD EPYC).", "r²SCAN single point, with a search for lower states, in our DFT code, 3 runs (48 atoms): 27 to 88 s each on 8 vCPUs (AMD EPYC, Intel Xeon).", "r²SCAN single point of a reference in our DFT code, 2 runs (1 atoms): 2 to 3 s each on 8 vCPUs (AMD EPYC)."]}